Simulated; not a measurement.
{"formula": "MgZr6Zn", "space_group": "Pm-3", "property": "optical response and colour of a metal", "method": {"name": "r²SCAN", "program": "our DFT code", "known_error": "In our tests on 21 metals, its reflectance near 633 nm missed the measured one by 4 percentage points in the median, but by 19 to 28 in copper, TiN and AuAl₂, and in an earlier test by 38 in VN."}, "notes": ["The spectrum is that of independent particles, without local fields or spin–orbit coupling. The free electrons' damping isn't calculated, but taken as 0.1 eV. The transitions between bands are smeared by 0.1 eV, and their lifetimes, which would smooth peaks and dips, are left out.", "A reflectance is a flat surface's at normal incidence, and the colour is that of its mirror reflection in daylight. They and ε are means over polarisations. The film is free-standing and has that mean ε, and the sunlight is AM1.5G. The sphere is far smaller than the wavelength, and a value for a range is a mean over photon energy. The dip is the lowest clear local minimum from 390 to 750 nm, and its place is only rough.", "The lowest plasmon is taken as the first energy at which ε₁ rises through zero with an ε₂ under 2, or under 5 if that zero is sharp. The strongest peak of energy loss can lie far higher. Over 8 eV ε₁ often grazes zero, so the plasmon can be many eV wide, and another zero could have counted. Its energy hasn't been tested against measurement."], "values": {"unscreened_plasma_energy_of_free_electrons_eV": 3.32, "lowest_plasmon_eV": 15.64, "interband_onset_eV": null, "reflectance_percent": {"450 nm": 65, "550 nm": 62, "633 nm": 66, "650 nm": 67}, "permittivity_at_633_nm": {"ε1": -11, "ε2": 20}, "dip_in_reflectance": {"wavelength_nm": 570, "reflectance_percent": 60}, "interband_ε2": {"0.5 eV": 110, "0.75 eV": 68, "1 eV": 51, "1.25 eV": 53, "1.5 eV": 28, "2 eV": 19, "3 eV": 10, "5 eV": 6.2}, "plasmonic_quality_−ε1/ε2_at_633_nm": 0.53, "colour_CIELAB": {"L*": 83, "a*": 0, "b*": -2, "C*": 2}, "sunlight_absorbed_by_an_opaque_piece_percent": 32, "daylight_through_a_10_nm_film_percent": 20, "absorption_of_a_small_sphere_in_water_um2_per_um3": {"400 to 700 nm": 15, "700 to 1350 nm": 3.6}, "mean_interband_ε2_from_800_to_2500_nm": 59}, "structure": {"cell": {"a": 5.572}, "sites": [["Mg", "1a", 0, 0, 0], ["Zr", "6f", 0.254, 0, 0.5], ["Zn", "1b", 0.5, 0.5, 0.5]], "relaxed_in": "r²SCAN", "starting_structure": "a calculated one from the Alexandria database"}, "ground_state": {"method": "r²SCAN", "program": "our DFT code", "energy_above_hull_meV_per_atom": 90, "magnetic_order": "none"}, "repeats": [{"of": "a metal's optical spectrum", "report": ["Where the record gives no value, any figure that this repeat has for it isn't a value either.", "Optical spectrum by independent particles, in VASP with r²SCAN, on the structure that r²SCAN relaxed in our DFT code, without local fields or spin–orbit coupling. It takes from our DFT code what the highest bands add to ε₁. The free electrons' damping isn't calculated, but taken as 0.1 eV. VASP smears the transitions by 0.21 eV, against 0.1 in our DFT code, so more of the lowest ones' absorption can show at 0.5 eV.", "The free electrons' plasma energy is 3.28 eV. With the other transitions, the lowest plasmon lies at 15.62 eV, where the mean ε₁ rises through zero and ε₂, with the free electrons' part, is 0.33.", "The transitions between bands give a mean ε₂ of 109 at 0.5 eV, 54 at 1 eV, 21 at 2 eV, 10 at 3 eV and 6.5 at 5 eV. It is already over 1 at 0.3 eV, the lowest energy that is looked at, so no onset is given. A clear window, in which it stays under 1 just above the plasmon, is looked for only where the plasmon lies under 5 eV.", "At 633 nm (1.96 eV) the mean ε is −9.7 + 22i, so that −ε₁/ε₂ is 0.44, and a flat surface reflects 65%, as a mean over polarisations.", "It reflects 65% at 450 nm, 62% at 550 nm and 66% at 650 nm. In daylight that is a lightness L* of 83, with a* = 1 (red is positive and green negative) and b* = −2 (yellow is positive and blue negative), for a chroma of 2.", "An opaque piece absorbs 32% of sunlight (AM1.5G), and a free film 10 nm thick would pass 20% of daylight.", "A sphere of it in water, far smaller than the wavelength, has a cross-section for absorption, in μm² for each μm³, of 15 from 400 to 700 nm and 3.6 from 700 to 1350 nm, as means over photon energy. It has no strong, clear peak between 0.5 and 5 eV, but rises to 74 by 5 eV. The sphere's plasmon needs ε₁ near −3.5 and a small ε₂.", "From 800 to 2500 nm the transitions between bands give a mean ε₂ of 59. Within that range their ε₂ is 109 at 0.5 eV, 72 at 0.75 eV, 54 at 1 eV, 48 at 1.25 eV and 32 at 1.5 eV.", "These values are from the mean of the spectra on several k-meshes, whose plasma energies are 3.2, 3.3 and 3.3 eV."]}], "notes_on_the_results": {"notes": ["With the transitions between bands, the lowest plasmon lies at 15.64 eV, where the mean ε₁ rises through zero and ε₂, with the free electrons' part, is 0.31.", "Up to 8 eV, the mean ε₂ of the transitions between bands has a local peak of 5.0 at 7.0 eV. It is already over 1 at 0.3 eV, the lowest energy that is looked at, so no onset is given. A clear window, in which it stays under 1 just above the plasmon, is looked for only where the plasmon lies under 5 eV.", "The absorption of a small sphere of it in water has no strong, clear peak between 0.5 and 5 eV, but rises to 75 μm² per μm³ by 5 eV. The sphere's plasmon needs ε₁ near −3.5 and a small ε₂."]}, "run_times": {"this_property": ["Our DFT code, r²SCAN single point with independent-particle optics (8 atoms, 432 k-points, 128 bands, k·p interpolation between the k-points): 72 s on 4 vCPUs (Intel Xeon)."]}}